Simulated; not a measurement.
{"formula": "Ag2Ga4Al3", "space_group": "P-1", "property": "electric field gradients and quadrupole couplings", "method": {"name": "r²SCAN", "program": "dft", "known_error": "In our tests on 74 crystals, 83 quadrupole couplings of various elements lay typically 10% from the measured ones, and within 25% four times in five, though small ones can be far off."}, "notes": ["The gradients are for atoms at rest. Vzz is the tensor's principal value of largest size. A coupling is the size of eQVzz/h, for the isotope's tabulated quadrupole moment Q (Stone, IAEA, INDC(NDS)-0833, 2021). A site's number counts its element's sites in the structure's order."], "caution": "Some of these results are doubtful; see the notes after them.", "structure": {"cell": {"a": 4.498, "b": 4.737, "c": 8.379, "alpha": 90.98, "beta": 79.75, "gamma": 64.49}, "sites": [["Ag", "2i", 0.0012, 0.6488, 0.7118], ["Ga", "2i", 0.3583, 0.3274, 0.9478], ["Ga", "2i", 0.3564, -0.0235, 0.6717], ["Al", "1a", 0, 0, 0], ["Al", "2i", 0.2833, 0.7006, 0.3896]], "relaxed_in": "r²SCAN", "starting_structure": "a calculated one from the Alexandria database"}, "values": {"sites": {"Ag": {"Vzz_1e21_V_per_m2": -3.64, "asymmetry": 0.56}, "Ga1": {"Vzz_1e21_V_per_m2": -4.71, "asymmetry": 0.74, "isotope": "69Ga", "quadrupole_coupling_size_MHz": 19.5, "highest_NQR_line_MHz": 10.6}, "Ga2": {"Vzz_1e21_V_per_m2": -4.3, "asymmetry": 0.33, "isotope": "69Ga", "quadrupole_coupling_size_MHz": 17.8, "highest_NQR_line_MHz": 9.05}, "Al1": {"Vzz_1e21_V_per_m2": -1.47, "asymmetry": 0.74, "Vzz_axis": "at 16° to its shortest bond (to Ga)", "isotope": "27Al", "quadrupole_coupling_size_MHz": 5.2, "highest_NQR_line_MHz": 1.44}, "Al2": {"Vzz_1e21_V_per_m2": -1.64, "asymmetry": 0.24, "Vzz_axis": "towards a neighbouring Ag", "isotope": "27Al", "quadrupole_coupling_size_MHz": 5.8, "highest_NQR_line_MHz": 1.72}}}, "ground_state": {"method": "r²SCAN", "program": "dft", "energy_above_hull_meV_per_atom": 125, "magnetic_order": "none"}, "notes_on_the_results": {"notes": ["By Löwdin's projections, Al1's p orbital along the axis of Vzz holds 0.71 electrons, and the two across it 0.66 each on average; Al2's p orbital along the axis of Vzz holds 0.75 electrons, and the two across it 0.65 each on average. These counts move charge from anions to cations, so they compare only between sites with like neighbours, and to about 0.03 electron. In our tests an imbalance of under 0.2 electron followed the gradient poorly.", "At Ag, Ga1 and Ga2, a coarser mesh of k-points may change the gradient by up to a quarter, or by 0.04 × 10²¹ V/m² where it is small."]}, "run_times": {"this_property": ["r²SCAN single point with electric field gradients, 2 runs (9 atoms): 44 s (1,248 k-points) and 70 s (2,700 k-points) on 16 vCPUs (Intel Xeon).", "r²SCAN single point (9 atoms, 550 k-points): 19 s on 16 vCPUs (Intel Xeon).", "Together these used 35 vCPU-minutes."]}}